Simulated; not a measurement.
{"formula": "HgSe", "space_group": "F-43m", "property": "a first look at the mean thermal expansion and, from orthorhombic up, each axis's", "method": {"name": "quasi-harmonic phonons in a learned potential, starting from the crystal as relaxed in r²SCAN+rVV10", "program": "the learned potential PET-OMAD", "settings": {"potential": "PET-OMAD"}, "run_in": "PET-OMAD", "in_general": "The potential, not DFT, relaxes the crystal, whose phonons are calculated with it pulled and pushed. Grüneisen's relation gives the expansion, at the volume of 0 K. A potential's phonons can change erratically with strain. Which axis expands most is often wrong. The potential gives the forces and stresses. Our own scripts relax the crystal and take its compliance and force constants by finite differences, phonopy interpolates those, and the scripts sum over the modes."}, "structure": {"cell": {"a": 6.144}, "sites": [["Hg", "4a", 0, 0, 0], ["Se", "4c", 0.25, 0.25, 0.25]], "relaxed_in": "r²SCAN+rVV10", "starting_structure": "a measured one from the Crystallography Open Database"}, "values": {"mean_linear_thermal_expansion_at_300_K_by_a_learned_potential_in_10⁻⁶/K": null, "mean_linear_thermal_expansion_from_300_to_1000_K_by_a_learned_potential_in_10⁻⁶/K": null, "mean_Grüneisen_parameter_at_300_K_by_a_learned_potential": null, "thermal_pressure_coefficient_at_300_K_by_a_learned_potential_in_MPa/K": null, "Reuss_bulk_modulus_at_300_K_by_a_learned_potential_in_GPa": null, "heat_capacity_at_constant_pressure_at_300_K_by_a_learned_potential_in_J/(K·mol_of_atoms)": null, "thermal_expansion_along_a_at_300_K_by_a_learned_potential_in_10⁻⁶/K": null, "thermal_expansion_along_b_at_300_K_by_a_learned_potential_in_10⁻⁶/K": null, "thermal_expansion_along_c_at_300_K_by_a_learned_potential_in_10⁻⁶/K": null}, "notes_on_the_results": {"notes": ["Thermal expansion, quasi-harmonic to first order, in the learned potential PET-OMAD, which learned PBEsol. The potential itself relaxed the crystal, to 28.87 Å³ per atom, and every value here is for that structure, which DFT didn't relax. The expansion isn't settled, since some modes change so steeply with strain that the approximation fails by 300 K, as it does near a soft mode or in a very anharmonic crystal. Taken at face value it gives a mean linear coefficient of −4.8 × 10⁻⁶/K. The numbers that follow may be far off, and aren't counted as results. The phonons are on a dense mesh, with the crystal pulled and pushed a little. It leaves out electrons, spins, defects, melting and other changes of phase, and any anharmonicity beyond the modes' shift with strain.", "At 300 K the mean linear coefficient is −4.8 × 10⁻⁶/K. The mean coefficient is −7.5 at 100 K, −5.3 at 200 K, −4.6 at 400 K, −4.5 at 500 K, −4.4 at 700 K, −4.4 at 1000 K and −4.3 at 1300 K, and averages −4.5 from 300 to 1000 K. The modes and the stiffness are kept as at 0 K, so a real crystal's coefficient usually rises further when hot.", "At 300 K the coefficient is the mean Grüneisen parameter, −0.51, times the heat capacity, 1.39 J/(K cm³), over three times the bulk modulus, 49.5 GPa by Reuss's bound, all at the volume that zero-point motion gives at 0 K. The first two multiply to the thermal pressure coefficient, by which the pressure rises at fixed volume: −0.71 MPa/K.", "The lower half of the modes, at 41 cm⁻¹ on average and with 87% of their kinetic energy on Hg, have a Grüneisen parameter of −2.78, and add −13.4 × 10⁻⁶/K to the mean coefficient. For the upper half (160 cm⁻¹, 87% on Se) those are 1.87 and 8.6.", "Modes with a negative Grüneisen parameter, which stiffen as the crystal swells, take 15.3 × 10⁻⁶/K from the mean coefficient, which is more than the rest adds. They lie at 21 cm⁻¹ on average, with 85% of their kinetic energy on Hg.", "Zero-point motion changes the static crystal's volume by +0.27%, and warming to 300 K by a further −0.62%. That takes the bulk modulus from the static crystal's 50.1 GPa to 50.9. The heat capacity at 300 K is 24.3 J/(K·mol of atoms) at constant volume, and 24.3 at constant pressure."]}, "run_times": {"this_calculation": ["The learned potential PET-OMAD, relaxation (2 atoms): 8 s on 4 vCPUs (AMD EPYC).", "The learned potential PET-OMAD, relaxation, and quasi-harmonic phonons in supercells (2-atom unit cell): 24 s on 4 vCPUs (AMD EPYC).", "Together these used 2.1 vCPU-minutes."]}}